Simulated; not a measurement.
{"formula": "InAl7N8", "space_group": "Cm", "property": "a dopant's or impurity's charge states, levels and formation energy", "of": {"defect": "Si on Al's site", "site": ["Al", "4b", 0.2497, 0.2528, 0.5039]}, "series": ["Guests on Al's site in InAl7N8 (Cm)", "Si on Al's site in different crystals"], "results": {"r²SCAN": {"method": {"name": "r²SCAN supercell at one k-point, searched from several starting structures in PBEsol, corrected for its size, and set against HSE06's band edges, with the energies of the states that are stable or nearly so from a larger supercell of 128 atoms", "program": "VASP 6.6.1 for the supercells and the alignment of the band edges, and our DFT code for the host's permittivities, gap in HSE06 and competing phases, with our own scripts for the search, the relaxations and the size correction", "known_error": "As it's run here, 16 levels of single donors were 0.12 eV from measured ones on average, or 39% of their mean depth. It gave no value for 4 more, which may be the harder ones. The tests of the method as it's run here weren't blind: the calculation, and our rules for which values count, were refined after results on those cases had been seen, though nothing was fitted to them. With earlier builds and no larger supercell, a blind test missed our pass mark on 20 donors, whose depths were 0.15 eV from measured ones on average (75% of the mean depth). Formation energies were checked only for 8 interstitial 3d metals in Si, and were 0.43 eV (16%) from measured ones on average, and mostly too low.", "formation_energies": "They are VASP's, all lowered by 0.05 eV, which is our DFT code's difference from it on single points at a charge of +1, each with its own elements. That is because VASP's PAW files here are lighter."}, "values": {"host_band_gap_in_HSE06_eV": 4.53, "stable_charges": [1, 0], "transition_levels": [{"charges": "+1/0", "rests_on": "a hydrogen-like model with r²SCAN's band mass", "above_valence_band_eV": 4.48, "below_conduction_band_eV": 0.05, "kind": "shallow donor"}], "formation_energy_with_fermi_level_at_valence_band_top_eV": {"+1": -2.33, "0": 2.14}, "formation_energy_with_fermi_level_in_mid_gap_eV": -0.07, "growth_for_these_energies": {"chemical_potentials_from_elements_at_0_K_eV": {"Si": -2.71, "Al": -3.06}, "in_equilibrium_with": ["the phases into which the crystal would decompose, in its place", "elemental In", "solid InN from the Materials Project", "solid Si₃N₄ from the Materials Project", "solid AlN from the Materials Project"]}}, "bader_charges": {"method": "Bader's partition of r²SCAN's density in our DFT code, on VASP's structures and spins, in units of e. They are usually much smaller than formal charges.", "by_the_cell's_charge": {"+1": {"guest": 3.15, "atom_that_it_replaces": 2.5, "nearest_neighbours": [{"element": "N", "count": 4, "mean_charge": -2.36, "in_the_perfect_crystal": -2.38}]}}}, "second_code": {"method": "Our DFT code repeated the stable states in r²SCAN as single points on VASP's structures and spins, with its own PAW files and its own energies of the elements. It then searched each for a lower electronic state, with the spin free and the atoms held. The structures, the band edges, any change in a larger supercell and any hydrogen-like estimate are taken from the first calculation, so those aren't checked.", "formation_energy_from_the_elements_in_mid_gap": {"VASP_eV": 0.33, "dft_eV": 0.28, "difference_as_percent": -16.3}, "search_by_charge": {"+1": "It found no state more than 0.05 eV lower."}}}, "HSE06": {"method": {"name": "HSE06 supercell at one k-point, with the atoms relaxed from where r²SCAN left them after a search in PBEsol, and corrected for its size, with r²SCAN's changes of energy in a larger supercell of 128 atoms", "program": "Our DFT code, after the semilocal runs in VASP 6.6.1, with our own scripts for the search, the relaxations and the size correction", "known_error": "As it's run here, 19 levels of single donors were 0.10 eV from measured ones on average, or 32% of their mean depth. It gave no value for 1 more, which may be the harder ones. The tests of the method as it's run here weren't blind: the calculation, and our rules for which values count, were refined after results on those cases had been seen, though nothing was fitted to them. With an earlier build of VASP, no larger supercell and the atoms held, a blind test missed our pass mark on 20 donors, whose depths were 0.13 eV from measured ones on average (59% of the mean depth)."}, "values": {"host_band_gap_eV": 4.54, "stable_charges": [1, 0], "transition_levels": [{"charges": "+1/0", "rests_on": "a hydrogen-like model with r²SCAN's band mass", "above_valence_band_eV": 4.49, "below_conduction_band_eV": 0.05, "kind": "shallow donor"}]}}, "DD-RSH-CAM": {"method": {"name": "DD-RSH-CAM supercell at one k-point, with the atoms relaxed from where r²SCAN left them after a search in PBEsol, and corrected for its size, with r²SCAN's changes of energy in a larger supercell of 128 atoms", "program": "Our DFT code, after the semilocal runs in VASP 6.6.1, with our own scripts for the search, the relaxations and the size correction", "known_error": "As it's run here, 20 levels of single donors were 0.15 eV from measured ones on average, or 50% of their mean depth, and mostly too deep. The tests of the method as it's run here weren't blind: the calculation, and our rules for which values count, were refined after results on those cases had been seen, though nothing was fitted to them. With an earlier build of VASP, no larger supercell and the atoms held, a blind test missed our pass mark on 17 donors, whose depths were 0.19 eV from measured ones on average (79% of the mean depth)."}, "values": {"host_band_gap_eV": 5.22, "stable_charges": [1, 0], "transition_levels": [{"charges": "+1/0", "rests_on": "a hydrogen-like model with r²SCAN's band mass", "above_valence_band_eV": 5.16, "below_conduction_band_eV": 0.05, "kind": "shallow donor"}]}}}, "agreement": "The functionals r²SCAN, HSE06 and DD-RSH-CAM agree that this defect can turn positive (a donor level), and that it is stable at a charge of +1 and 0. A level counts here however deep it is, and needn't dope the crystal. The one level that can be compared is (+1/0): r²SCAN, HSE06 and DD-RSH-CAM make it shallow by the same hydrogen-like model, and differ by under 1% of the gap. These results aren't independent: the hybrids start from r²SCAN's structures and spins, or from each other's, and try no other charge, and r²SCAN takes HSE06's band edges.", "formation_energy_from_the_elements_in_mid_gap": {"about": "The guest comes from its element at 0 K, and any atom that it replaces returns to its own, so no compound limits their chemical potentials. The Fermi level is in the middle of HSE06's gap, and each method has its own lowest charge there. The elements have r²SCAN's structures and magnetic orders in each method, but for weak moments and moves worth under 0.05 eV, and any change that r²SCAN found in a larger supercell is added in each. Unless it's noted otherwise, the r²SCAN and rev-vdW-DF2 values are VASP's, shifted by our DFT code's difference from it on single points in r²SCAN. The HSE06 value comes from the same code and supercells as its levels, with no dispersion forces. The rev-vdW-DF2 value comes from single points in VASP on r²SCAN's structures and spins, at each charge within 0.5 eV of the lowest in r²SCAN. HSE06's and rev-vdW-DF2's formation energies haven't been checked against measurements.", "r²SCAN": {"program": "VASP, shifted towards our DFT code", "charge": 1, "energy_eV": 0.28}, "HSE06": {"program": "our DFT code", "charge": 1, "energy_eV": 0.26, "by_charge_with_fermi_level_at_valence_band_top_eV": {"+1": -2.01}}, "rev-vdW-DF2": {"program": "VASP, shifted towards our DFT code", "charge": 1, "energy_eV": 0.26}, "agreement": {"on_the_sign": "they agree", "spread_eV": 0.02, "spread_as_percent_of_the_mean_size": 8}}, "explaining_quantities": {"about": "These are for the first supercell, and the charges that came out stable, except those whose energy is only an estimate. Each functional relaxes from the last one's structure, and stops once it's predicted to gain under 8 meV more (16 in r²SCAN, after its first step), so distances may be a few hundredths of an Å off its own minimum, or still the last one's. One k-point can split bonds that should be equal, by as much as 6% for a soft centre in a narrow gap, and so a splitting of that size doesn't show a real distortion. A guest's move off its site may be false too. Orbitals are Kohn–Sham ones at the supercell's one k-point, which misses the band edges, and count from that functional's own valence-band top with no correction for the cell's charge, so they aren't transition levels. The nearest atoms needn't all be bonded.", "host_band_edges_on_r²SCAN's_structure_with_the_mean_potentials_aligned": {"r²SCAN": {"valence_band_top_eV": 0.0, "conduction_band_bottom_eV": 3.81}, "HSE06": {"valence_band_top_eV": -0.63, "conduction_band_bottom_eV": 3.9}}, "host_static_permittivity_in_r²SCAN_principal_values": [8.3, 8.3, 9.5], "r²SCAN": {"moments_and_shares": "within VASP's atomic spheres", "nearest_atoms_of_the_replaced_atom_Å": {"N": [1.86, 1.87, 1.92, 1.92]}, "by_charge": {"+1": {"no_atom_moved_in_this_functional": true, "nearest_atoms_Å": {"N": [1.75, 1.76, 1.8, 1.8]}, "guest_off_its_site_Å": 0.01, "largest_move_of_a_host_atom_Å": 0.13, "the_cell's_moment_μB": 0, "highest_filled_orbital": {"eV": -0.14, "percent_on_the_guest": 0}, "lowest_empty_orbital": {"eV": 4.59, "percent_on_the_guest": 1}}}}, "HSE06": {"moments_and_shares": "Hirshfeld's and Voronoi's, in our DFT code", "nearest_atoms_of_the_replaced_atom_Å": {"N": [1.86, 1.87, 1.92, 1.92]}, "by_charge": {"+1": {"no_atom_moved_in_this_functional": true, "nearest_atoms_Å": {"N": [1.75, 1.77, 1.8, 1.8]}, "guest_off_its_site_Å": 0.01, "largest_move_of_a_host_atom_Å": 0.13, "the_cell's_moment_μB": 0, "highest_filled_orbital": {"eV": -0.16, "percent_on_the_guest": 0}, "lowest_empty_orbital": {"eV": 5.37, "percent_on_the_guest": 1}}}}, "DD-RSH-CAM": {"moments_and_shares": "Hirshfeld's and Voronoi's, in our DFT code", "nearest_atoms_of_the_replaced_atom_Å": {"N": [1.86, 1.87, 1.92, 1.92]}, "by_charge": {"+1": {"nearest_atoms_Å": {"N": [1.75, 1.76, 1.8, 1.8]}, "guest_off_its_site_Å": 0.01, "largest_move_of_a_host_atom_Å": 0.13, "the_cell's_moment_μB": 0, "highest_filled_orbital": {"eV": -0.17, "percent_on_the_guest": 0}, "lowest_empty_orbital": {"eV": 6.15, "percent_on_the_guest": 1}}}}}, "structure": {"host": {"relaxed_in": "r²SCAN", "relaxed_by": "our DFT code", "cell": {"a": 10.17, "b": 6.315, "c": 7.464, "beta": 132.77}, "sites": [["In", "2a", 0, 0, 0], ["Al", "2a", 0.0872, 0, 0.6678], ["Al", "2a", 0.5008, 0, 0.0076], ["Al", "2a", 0.5767, 0, 0.6676], ["Al", "4b", 0.2497, 0.2528, 0.5039], ["Al", "4b", 0.3373, 0.2498, 0.1753], ["N", "2a", 0.2086, 0, 0.0022], ["N", "2a", 0.277, 0, 0.6695], ["N", "2a", 0.6919, 0, 0.0059], ["N", "2a", 0.7506, 0, 0.6437], ["N", "4b", 0.0273, 0.2674, 0.1858], ["N", "4b", 0.439, 0.2528, 0.5054]], "starting_structure": "an ordered model of a disordered alloy, made by putting other elements into a structure from the Materials Project or the Crystallography Open Database and relaxing it with the learned potential PET-OMat"}, "defect_in_r²SCAN": {"supercell_vectors_Å": [[-5.07, 6.315, 5.478], [5.07, 6.315, -5.478], [-5.1, 6.315, -5.481]], "the_16_nearest_atoms_from_the_guest_by_charge_Å": {"+1": [["N", -0.62, 0.08, -1.64], ["N", -0.66, 1.46, 0.73], ["N", 1.8, 0.0, 0.02], ["N", -0.54, -1.49, 0.86], ["Al", 2.48, -1.61, 0.92], ["Al", -2.51, -1.58, 0.9], ["Al", -2.54, -0.02, -1.78], ["Al", 2.54, -0.02, -1.81], ["Al", 0.01, 3.12, 0.0], ["Al", -0.01, 1.57, -2.7], ["In", 0.03, 1.56, 2.74], ["Al", -2.6, 1.55, 0.9], ["Al", 2.59, 1.58, 0.92], ["N", -3.18, -0.03, 0.02], ["Al", 0.0, -3.19, -0.01], ["In", 0.01, -1.61, -2.76]]}}}, "notes": {"on all the methods": ["Charges from +1 to −1 were calculated, in a supercell of 64 atoms whose images lie 9.8 Å apart. There, at one mean-value k-point, away from Γ, VASP relaxed 48 defect structures with PBEsol, and then, with r²SCAN, the best at each charge that the defect held. A relaxation stops, often at its first step in the second functional, once it is predicted to gain under 4 meV more in the first or 8 meV in the second (16 after its first step), and that gain is counted. One that runs out of steps may have up to 50 meV left. The size correction (after Kumagai and Oba) uses a static permittivity of 8.3 to 9.5 by axis. Of the structures in PBEsol, 4 began from random distortions on the reported site, at a charge of +1. Where PBEsol left other forms near the best there, the lowest few were relaxed in r²SCAN too. That stage found no clearly lower state that is counted. Each of three sites of Al had its own search through the charges. The numbers here are for the site Al4, on which the defect costs least in r²SCAN, to within 0.05 eV, at a charge of +1. Of the five sites that Al has, only three were calculated.", "At a charge of +1, it has 4 N at 1.75 to 1.80 Å, where Al had 4 N at 1.86 to 1.92 Å.", "The levels on the other sites are only for information, and are from r²SCAN's energies in the first supercell, counted from HSE06's valence-band top. On Al5 it costs 0.16 eV more in mid-gap, and has (+1/0) shallow, about 0.054 eV from the conduction-band bottom by a hydrogen-like model. On Al1 it costs 0.26 eV more in mid-gap, and has (+1/0) shallow, about 0.054 eV from the conduction-band bottom by a hydrogen-like model.", "Only the nearest neighbours are listed, so longer bonds may be left out.", "An element's sites are numbered in the order in which the structure lists them.", "Every value leaves out spin–orbit coupling, which in r²SCAN hardly changes the host's gap.", "The host was relaxed with its symmetry kept. On a coarser k-mesh that both codes took, VASP's gap with the supercell's PAW files differs from our DFT code's in HSE06 by −0.011 eV (−0.2%), and in DD-RSH-CAM by −0.041 eV (−0.8%). The conduction-band bottom is set by our DFT code's gap, so depths below it from VASP's cells would change by as much against VASP's own.", "DD-RSH-CAM's share of exact exchange comes from the electronic permittivity in r²SCAN, and wasn't made self-consistent. Fitted to the screening in the random-phase approximation on r²SCAN's bands, its inverse range is 1.43 Å⁻¹.", "The search can still miss a lower structure. In 91 settled defects of a random sample, twelve further random starting structures at each charge that they held lowered the least energy at some Fermi level by over 0.1 eV in 11, in r²SCAN's first supercell. The median of those falls was 0.4 eV (17% of the gap), and the largest 1.9 eV. Counting unstable charges too, 27 of 424 states fell by over 0.1 eV. This record's values include no such further random structures.", "To scale any error here, 0.1 eV is 2.2% of this crystal's gap in HSE06. The tests and other runs of ours that the methods' notes cite mostly used earlier builds of the programs."], "on r²SCAN": ["Aligned by the mean electrostatic potential, HSE06's valence-band top lies 0.63 eV below r²SCAN's, and its conduction-band bottom 0.09 eV above r²SCAN's, whose gap is 3.81 eV with the supercell's settings. Unless it is said below, a deep level stays put while those edges move, so its depth changes by that edge's shift.", "With r²SCAN, VASP also relaxed the states that are stable or nearly so in a larger supercell, of 128 atoms whose images lie 12.0 Å apart, and corrected them likewise. That changed their energies by +0.01 eV at +1. The results include those changes, while the structures are the first cell's. Any other charge takes the change of the nearest one that was repeated. Counting from the valence-band top, the first cell alone gave (+1/0) shallow, about 0.054 eV from the conduction-band bottom by a hydrogen-like model.", "The level (+1/0) is shallow: no deeper state of its electron was found by a search that began in PBEsol, and a hydrogen-like model with a calculated band mass of 0.3 free-electron masses binds it by roughly 0.054 eV.", "By these energies the crystal can't form from N₂ at 1000 K and 1 bar (−1.03 eV for N), so, of the growths that its competing phases allow, the one that needs the least of that gas is taken, whether or not it is the best. These energies put the crystal 45 meV per atom above its competing phases of other formulas, so it is taken as level with them, which narrows the chemical potentials' range or fixes them.", "With the Fermi level at the valence-band top, the formation energy is 7.75 eV at a charge of −1. By these runs that charge is never stable, and in a larger cell the defect may not keep it.", "With the Fermi level less than 2.33 eV above the valence-band top its energy is below zero, so it would form until it had pushed the Fermi level back.", "HSE06 often makes so wide a gap too narrow, by a few tenths of an eV or, in the widest, by over 2 eV, so levels may lie further from one edge or both than is given, and one just inside the true gap may be missed. The edges' error also passes into the formation energies of charged states, and of those with a shallow or localised carrier.", "The chemical potentials rest on energies at 0 K in r²SCAN, by our DFT code, of the elements, the host and any competing phases, each relaxed within its symmetry and searched for lower magnetic states in small cells. Those phases were picked from lists of known and predicted crystals by earlier calculations and learned potentials' estimates, so one may have been missed. Unmeasured cells that seem to be only the host with a little of the guest weren't counted."], "on HSE06": ["Our DFT code then relaxed the perfect cell and three of the defect's structures in HSE06, on the same lattice. The perfect cell's atoms moved by up to 0.01 Å, which gained 0.01 eV, and the defect's structures were given the same moves beforehand. The valence-band top and the gap of 4.54 eV are HSE06's by our DFT code for the crystal's own cell, whose atoms were relaxed likewise, but on a k-mesh and with its symmetry kept. That widened the gap by 0.01 eV.", "At each structure's end our DFT code searched for a lower electronic state, with the net spin free. The atoms were held in that search, so it can miss a state that is lower only once they have moved. For the states that count it found none more than 0.03 eV lower.", "With r²SCAN, VASP also relaxed the states that are stable or nearly so in a larger supercell, of 128 atoms whose images lie 12.0 Å apart, and corrected them likewise. That changed their energies by +0.01 eV at +1. HSE06 wasn't run in that cell, and its energies at those charges are given the same changes. Any other charge takes the change of the nearest one that was repeated.", "As the Fermi level rises through the gap, the defect's charge goes from +1 to 0. (+1/0) is shallow: no deeper state of its electron was found, and a hydrogen-like model with a calculated band mass of 0.3 free-electron masses binds it by roughly 0.054 eV. No negative state was found to be stable in the gap (though the crossing (+1/−1) lies only 0.46 eV inside the conduction band).", "Counting from the valence-band top, the study from r²SCAN's energies, in HSE06's gap of 4.53 eV on r²SCAN's structure, has (+1/0) shallow, about 0.054 eV from the conduction-band bottom by a hydrogen-like model.", "In HSE06 some of the charge is in a band at a charge of 0, so that state is left out.", "The defect's own relaxation in HSE06 gained 0.00 eV at +1 and 0.01 eV at −1.", "These further numbers aren't settled. A state at a charge of 0 isn't counted, since some of the charge is in a band. If it is counted, then by HSE06's own states, at +1, 0 and −1, (+1/0) lies 0.47 eV inside the conduction band. The energy of so spread an electron depends on the cell. At its one k-point, the perfect crystal's lowest empty level lies 0.94 eV above the conduction-band bottom, and the electron gains up to 0.19 eV by exchange with itself.", "A shallow level's depth isn't the hybrid's own, since the model takes the mass and permittivity that the study in r²SCAN used. HSE06 often makes so wide a gap too narrow, by a few tenths of an eV or, in the widest, by over 2 eV, so levels may lie further from one edge or both than is given, and one just inside the true gap may be missed."], "on DD-RSH-CAM": ["Our DFT code then relaxed the perfect cell and three of the defect's structures in DD-RSH-CAM, on the same lattice. The perfect cell's atoms moved by up to 0.01 Å, which gained 0.01 eV, and the defect's structures were given the same moves beforehand. The valence-band top and the gap of 5.22 eV are DD-RSH-CAM's by our DFT code for the crystal's own cell, whose atoms were relaxed likewise, but on a k-mesh and with its symmetry kept. That widened the gap by 0.01 eV. DD-RSH-CAM's share of exact exchange falls from 100% at short range to 22% at long range, which is the inverse of the crystal's electronic permittivity, and is half way between at 0.3 Å.", "At each structure's end our DFT code searched for a lower electronic state, with the net spin free. The atoms were held in that search, so it can miss a state that is lower only once they have moved. For the states that count it found none more than 0.03 eV lower.", "With r²SCAN, VASP also relaxed the states that are stable or nearly so in a larger supercell, of 128 atoms whose images lie 12.0 Å apart, and corrected them likewise. That changed their energies by +0.01 eV at +1. DD-RSH-CAM wasn't run in that cell, and its energies at those charges are given the same changes. Any other charge takes the change of the nearest one that was repeated.", "As the Fermi level rises through the gap, the defect's charge goes from +1 to 0. (+1/0) is shallow: no deeper state of its electron was found, and a hydrogen-like model with a calculated band mass of 0.3 free-electron masses binds it by roughly 0.054 eV. No negative state was found to be stable in the gap (though the crossing (+1/−1) lies only 0.36 eV inside the conduction band).", "Counting from the valence-band top, the study from r²SCAN's energies, in HSE06's gap of 4.5 eV, has (+1/0) shallow, about 0.054 eV from the conduction-band bottom by a hydrogen-like model.", "At a charge of −1 it can rearrange, but the best such structure that was found misses being stable by 0.77 eV where it comes nearest: it has 4 N at 1.70 to 1.82 Å, where Al had 4 N at 1.86 to 1.92 Å.", "In DD-RSH-CAM some of the charge is in a band at a charge of 0, so that state is left out.", "The defect's own relaxation in DD-RSH-CAM gained 0.00 eV at +1 and 0.02 eV at −1.", "These further numbers aren't settled. A state at a charge of 0 isn't counted, since some of the charge is in a band. If it is counted, then by DD-RSH-CAM's own states, at +1, 0 and −1, (+1/0) lies 0.28 eV inside the conduction band. The energy of so spread an electron depends on the cell. At its one k-point, the perfect crystal's lowest empty level lies 1.04 eV above the conduction-band bottom, and the electron gains up to 0.44 eV by exchange with itself.", "A shallow level's depth isn't the hybrid's own, since the model takes the mass and permittivity that the study in r²SCAN used."]}, "run_times": ["HSE06 single point, with a search for lower states, in our DFT code (64 atoms): 89 s on 8 vCPUs (AMD EPYC).", "HSE06 relaxation, with a search for lower states, in our DFT code, 4 runs (64 atoms): 68 to 232 s each on 8 vCPUs (AMD EPYC, Intel Xeon).", "HSE06 band edges of the host in our DFT code (16 atoms): 20 s on 16 vCPUs (AMD EPYC).", "HSE06 relaxation of the host's own cell in our DFT code (16 atoms): 82 s on 8 vCPUs (Intel Xeon).", "HSE06 band edges of the host in our DFT code (16 atoms): 69 s on 8 vCPUs (Intel Xeon).", "DD-RSH-CAM single point, with a search for lower states, in our DFT code (64 atoms): 201 s on 8 vCPUs (AMD EPYC).", "DD-RSH-CAM relaxation, with a search for lower states, in our DFT code, 4 runs (64 atoms): 85 to 269 s each on 8 vCPUs (AMD EPYC).", "DD-RSH-CAM band edges of the host in our DFT code (16 atoms): 29 s on 16 vCPUs (AMD EPYC).", "DD-RSH-CAM relaxation of the host's own cell in our DFT code (16 atoms): 123 s on 8 vCPUs (Intel Xeon).", "DD-RSH-CAM band edges of the host in our DFT code (16 atoms): 55 s on 8 vCPUs (Intel Xeon).", "HSE06 single point of a reference in our DFT code, 2 runs (1 to 2 atoms): 12 to 13 s each on 8 vCPUs (AMD EPYC).", "r²SCAN single point, with a search for lower states, in our DFT code, 2 runs (64 atoms): 17 to 48 s each on 8 vCPUs (AMD EPYC).", "r²SCAN single point of a reference in our DFT code, 2 runs (1 to 2 atoms): 3 s each on 8 vCPUs (AMD EPYC)."]}